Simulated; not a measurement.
{"formula": "(H5O2)2(SeO4)", "space_group": "P-42_1c", "property": "electric field gradients and quadrupole couplings", "method": {"name": "r²SCAN+rVV10", "program": "dft", "known_error": "In our tests on 74 crystals, 83 quadrupole couplings of various elements lay typically 10% from the measured ones, and within 25% four times in five, though small ones can be far off."}, "notes": ["The gradients are for atoms at rest. Vzz is the tensor's principal value of largest size. A coupling is the size of eQVzz/h, for the isotope's tabulated quadrupole moment Q (Stone, IAEA, INDC(NDS)-0833, 2021). A site's number counts its element's sites in the structure's order.", "Our tests had no ²H. Where water or a CH₃, NH₃ or NH₄ group turns, a measured coupling is an average, and can be far smaller.", "The remaining notes are on the crystal's structure and ground state.", "In a crystal of molecules, the gap in r²SCAN+rVV10 was typically 35 to 45% narrower than by G₀W₀ in our tests."], "caution": "Some of these results are doubtful; see the notes after them.", "values": {"sites": {"H1": {"Vzz_1e21_V_per_m2": -0.32, "asymmetry": 0.93, "isotope": "2H", "quadrupole_coupling_size_MHz": 0.022, "highest_NQR_line_MHz": 0.022}, "H2": {"Vzz_1e21_V_per_m2": 2.92, "asymmetry": 0.14, "isotope": "2H", "quadrupole_coupling_size_MHz": 0.202, "highest_NQR_line_MHz": 0.159}, "H3": {"Vzz_1e21_V_per_m2": 2.85, "asymmetry": 0.16, "isotope": "2H", "quadrupole_coupling_size_MHz": 0.197, "highest_NQR_line_MHz": 0.155}, "Se": {"Vzz_1e21_V_per_m2": 0.49, "asymmetry": 0.0}, "O1": {"Vzz_1e21_V_per_m2": -12.2, "asymmetry": 0.54, "Vzz_axis": "at 77° to the line to its nearest atom, an H", "isotope": "17O", "quadrupole_coupling_size_MHz": 7.58, "highest_NQR_line_MHz": 2.16}, "O2": {"Vzz_1e21_V_per_m2": 17.1, "asymmetry": 0.19, "Vzz_axis": "towards a neighbouring Se", "isotope": "17O", "quadrupole_coupling_size_MHz": 10.6, "highest_NQR_line_MHz": 3.15}}}, "structure": {"cell": {"a": 7.602, "c": 6.163}, "sites": [["H", "4d", 0, 0.5, 0.0723], ["H", "8e", 0.004, 0.2732, 0.6697], ["H", "8e", 0.1485, 0.683, 0.1012], ["Se", "2a", 0, 0, 0], ["O", "8e", 0.0556, 0.6481, 0.5642], ["O", "8e", 0.103, 0.1475, 0.8512]], "relaxed_in": "r²SCAN+rVV10", "starting_structure": "a calculated one from the Open Quantum Materials Database"}, "ground_state": {"method": "r²SCAN+rVV10", "program": "dft", "energy_above_hull_meV_per_atom": 1, "magnetic_order": "none"}, "notes_on_the_results": {"notes": ["By Löwdin's projections, O1's p orbital along the axis of Vzz holds 1.91 electrons, and the two across it 1.55 each on average; O2's p orbital along the axis of Vzz holds 1.37 electrons, and the two across it 1.80 each on average. These counts move charge from anions to cations, so they compare only between sites with like neighbours, and to about 0.03 electron. In our tests such counts followed large changes of a gradient, but not always those of about 10%.", "Where the asymmetry is near 1, Vzz's sign and axis say little."]}, "run_times": {"this_property": ["r²SCAN+rVV10 single point with electric field gradients (38 atoms, 108 k-points): 13 s on 16 vCPUs (Intel Xeon).", "r²SCAN+rVV10 single point (38 atoms, 108 k-points): 10 s on 16 vCPUs (AMD EPYC).", "Together these used 6.1 vCPU-minutes."]}}